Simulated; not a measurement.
{"material": "amorphous SiO₂/largely crystalline HfO₂ with an oxide layer of 75% Ba and 25% Ti", "family": "dipole layers between amorphous silica and largely crystalline hafnia", "design": {"dopant": "Ba", "codopant": "Ti", "share": 25}, "added_cations_1e14_per_cm2": {"Ba": 5.44, "Ti": 1.81}, "method": "Learned potentials made this structure. NEP89 quenched the two films, and PET-MAD relaxed them, and then, with every mass set to 25 u, melted the middle of the stack at 5000 K, held it at 3200 K for 4.5 ps, cooled it to 1400 K in 9 ps and then to 100 K, and relaxed it. r²SCAN at 500 eV (PAW, Γ point, dipole correction) then relaxed it for up to 12 steps, towards 0.12 eV/Å. Atoms tagged 0 stayed where the potentials put them, and those tagged 2 moved as one body. The undoped stacks' and crystalline oxides' values were calculated beforehand in the DFT code, with the same PAW files. A threshold shift is the vacuum step of a blank, which is the same stack with a layer of HfO₂, less this stack's.", "check_against_measurements": "This method missed its check: for six elements, differences between mean shifts were 0.32 V off, where 0.25 was allowed and predicting no change gives 0.44. That supports a large change's direction, and not its size. The other quantities are unchecked. No measured shift was compared for Ba. Measured with Ti alone, in other stacks: about +0.25 V for 1 nm of its oxide (Maeng et al., Applied Physics Letters 96, 082905, 2010).", "limits": "There is no silicon channel, gate metal or fixed charge, and the layer was put at the interface by hand. The potentials have no explicit long-range electrostatics. PET-MAD's energies favour large dipoles more than r²SCAN's do, so it probably exaggerates differences between layers. The slab's free faces can set its gap. The melt's height is fixed by an assumed volume for each oxide, which the added thickness mostly repeats.", "note": "This is one small glass. Its step scatters from glass to glass by 0.6 to 1.2 V, depending on the layer, so only the mean of many is a prediction. A state's shares are as the DFT code divides it among the atoms, and another division would give other shares.", "zero_of_the_shifts": "The blank only adds HfO₂ to HfO₂, which should shift nothing, yet its vacuum step lies 0.26 ± 0.05 V from that of the stack with no layer, for an unknown cause. So the zero of these shifts is unsure by about that much, and those from the blank were mostly more negative than the measured ones.", "threshold_shift_of_all_cells_V": {"mean": -1.033, "standard_error": 0.081, "cells": 127, "mean_from_the_stack_with_no_layer": -0.768}, "r2SCAN": {"vacuum_step_hafnia_less_silica_eV": -1.85, "slab_gap_eV": 3.557, "highest_filled_state_shares": {"Si": 0.05, "O": 0.93, "Hf": 0.0, "Ba": 0.02, "Ti": 0.0}, "lowest_empty_state_shares": {"Si": 0.0, "O": 0.26, "Hf": 0.14, "Ba": 0.01, "Ti": 0.59}, "threshold_shift_V": -0.171, "largest_force_left_eV_per_angstrom": 0.075, "dopants": {"Ba": {"effective_coordination_number": 5.29, "oxygen_bond_angstrom": 2.71, "share_of_its_oxygens_on_Si": 0.59, "share_of_its_oxygens_on_Hf": 0.44}, "Ti": {"effective_coordination_number": 4.16, "oxygen_bond_angstrom": 1.844, "share_of_its_oxygens_on_Si": 0.0, "share_of_its_oxygens_on_Hf": 0.78}}, "Si_O_Si_bridges": 43, "oxygens_on_one_Si": 10, "O_O_bonds": 0}, "structure_from_the_learned_potentials": {"cell_angstrom": [10.5, 10.5, 29.0], "elements": "Si O O Si O O Si O O O O O O O O O O O Si Si O Si O O O O Si Si O O Si O O Si Si O Si O Si Si O O O O Si Si O O O O O O O Si Si O O O Si Si Si O O Si O O O Si O O O Si O Hf Hf O Hf O O O Hf O O Hf O O O O O O Hf Hf Hf O O O O Hf O Hf Hf O O Hf Hf O O Hf O Hf Hf O Hf O Hf O Hf O O O O O Hf O O Hf O O O Hf O O O O O O O O O O O Hf O Hf O Ba O O O Ba O Ba Ba Ti O Ti O O O Ba O Ba", "tags": "110110010111001001101111011001000100010100000111100100100011011010001010111222122112212221121211222211121221122221121111221122121121211221221112111111111111111111", "positions_angstrom": [[5.447, 9.592, 10.759], [3.445, 6.831, 9.429], [6.627, 9.704, 5.156], [2.521, 2.538, 11.32], [7.449, 6.585, 11.853], [6.718, 4.893, 7.35], [4.509, 2.993, 8.063], [5.906, 2.882, 8.858], [7.6, 8.615, 7.448], [1.855, 1.164, 10.707], [5.052, 5.66, 11.142], [6.873, 9.449, 9.951], [5.556, 5.339, 5.013], [1.045, 4.351, 5.674], [4.294, 9.997, 9.679], [8.348, 3.036, 8.013], [1.243, 9.675, 5.287], [7.317, 4.65, 10.031], [1.499, 7.995, 11.833], [0.204, 8.68, 6.064], [4.828, 8.183, 11.318], [0.469, 2.064, 13.555], [10.114, 2.429, 10.179], [1.004, 8.031, 10.255], [4.457, 6.346, 7.132], [1.903, 2.516, 12.893], [3.971, 6.881, 10.934], [7.862, 9.688, 6.233], [9.864, 2.401, 5.976], [10.211, 5.015, 9.558], [4.021, 10.445, 8.173], [7.293, 3.114, 5.565], [2.915, 6.08, 5.04], [0.488, 3.671, 9.474], [3.371, 5.82, 8.195], [4.822, 3.277, 6.484], [7.117, 3.914, 8.594], [2.08, 9.334, 12.368], [1.555, 5.878, 5.929], [6.623, 6.019, 10.646], [3.652, 4.265, 8.613], [3.831, 10.454, 5.052], [1.917, 5.953, 7.51], [3.85, 1.557, 8.262], [6.113, 4.17, 6.011], [0.232, 1.066, 10.783], [6.569, 6.989, 9.324], [8.671, 7.503, 14.452], [5.778, 10.437, 12.059], [1.891, 1.73, 5.905], [5.171, 9.845, 7.191], [4.05, 2.62, 11.651], [8.015, 0.734, 6.722], [0.844, 2.901, 6.41], [10.274, 7.603, 14.39], [9.223, 9.119, 5.555], [2.683, 10.059, 7.337], [0.941, 3.118, 8.023], [10.453, 8.796, 9.282], [7.502, 8.272, 9.013], [2.395, 0.167, 5.85], [2.662, 6.758, 11.907], [0.51, 6.267, 15.066], [8.362, 2.306, 6.542], [10.205, 10.264, 10.001], [4.749, 7.971, 5.134], [0.517, 7.113, 5.672], [4.431, 6.442, 5.518], [9.034, 8.034, 9.493], [0.293, 8.938, 7.671], [1.797, 3.757, 10.521], [5.069, 9.499, 5.592], [2.25, 3.6, 15.783], [8.926, 3.462, 18.257], [10.085, 0.784, 16.462], [3.748, 9.038, 22.168], [4.865, 7.289, 22.456], [6.23, 0.286, 23.929], [10.278, 7.387, 20.216], [3.746, 5.543, 22.168], [4.863, 0.288, 22.454], [0.303, 8.95, 15.063], [9.813, 2.9, 16.476], [7.528, 9.032, 23.557], [3.748, 2.04, 22.166], [2.133, 4.159, 19.836], [8.998, 5.535, 22.168], [6.274, 2.032, 21.97], [8.672, 0.282, 23.979], [0.209, 7.492, 12.752], [0.505, 5.537, 19.563], [2.28, 9.036, 23.561], [3.739, 5.359, 19.287], [3.424, 3.79, 23.98], [5.189, 0.186, 20.365], [4.92, 3.985, 20.373], [8.672, 3.781, 23.978], [4.862, 3.791, 22.454], [8.677, 7.284, 23.985], [7.525, 2.031, 23.555], [5.389, 2.048, 19.681], [2.192, 6.525, 18.874], [5.016, 8.854, 18.063], [2.277, 2.038, 23.556], [5.882, 8.878, 19.813], [0.981, 3.789, 23.93], [8.999, 9.032, 22.168], [9.708, 9.22, 19.533], [4.187, 8.643, 15.492], [10.116, 7.284, 22.46], [10.112, 3.783, 22.455], [1.028, 9.027, 21.977], [7.528, 5.533, 23.557], [5.784, 5.632, 18.313], [7.033, 1.638, 16.354], [3.429, 7.291, 23.987], [1.355, 2.183, 19.889], [10.224, 3.525, 20.072], [7.38, 3.765, 16.888], [10.421, 0.427, 20.307], [6.276, 9.03, 21.973], [6.236, 7.284, 23.93], [3.004, 2.296, 17.181], [1.129, 1.81, 17.912], [6.231, 3.787, 23.928], [2.277, 5.539, 23.56], [8.472, 1.405, 17.845], [1.024, 2.032, 21.972], [7.176, 3.227, 19.532], [0.46, 4.328, 15.715], [6.275, 5.534, 21.972], [5.071, 7.071, 20.323], [1.025, 5.532, 21.974], [5.309, 2.802, 15.613], [10.341, 9.594, 17.741], [3.423, 0.29, 23.979], [8.997, 2.031, 22.164], [8.535, 0.807, 15.241], [0.986, 7.283, 23.935], [0.982, 0.288, 23.93], [3.265, 0.529, 16.376], [6.822, 5.158, 19.928], [8.61, 5.404, 19.206], [10.113, 0.283, 22.455], [0.087, 4.952, 17.685], [9.525, 5.211, 11.876], [3.311, 1.898, 19.263], [7.758, 8.86, 19.267], [0.792, 1.22, 14.882], [6.977, 7.468, 16.309], [5.462, 5.588, 15.467], [1.959, 8.085, 16.708], [3.634, 0.225, 13.495], [4.723, 9.901, 16.565], [5.588, 1.419, 17.848], [5.59, 4.339, 16.653], [3.966, 4.081, 17.728], [6.239, 10.358, 15.699], [10.272, 3.499, 13.904], [4.147, 4.386, 13.487], [10.222, 1.113, 12.384], [8.096, 9.702, 12.981]]}, "structure_after_r2SCAN": {"cell_angstrom": [10.5, 10.5, 29.0], "elements": "Si O O Si O O Si O O O O O O O O O O O Si Si O Si O O O O Si Si O O Si O O Si Si O Si O Si Si O O O O Si Si O O O O O O O Si Si O O O Si Si Si O O Si O O O Si O O O Si O Hf Hf O Hf O O O Hf O O Hf O O O O O O Hf Hf Hf O O O O Hf O Hf Hf O O Hf Hf O O Hf O Hf Hf O Hf O Hf O Hf O O O O O Hf O O Hf O O O Hf O O O O O O O O O O O Hf O Hf O Ba O O O Ba O Ba Ba Ti O Ti O O O Ba O Ba", "tags": "110110010111001001101111011001000100010100000111100100100011011010001010111222122112212221121211222211121221122221121111221122121121211221221112111111111111111111", "positions_angstrom": [[5.478, 9.573, 10.731], [3.466, 6.824, 9.435], [6.627, 9.704, 5.156], [2.567, 2.255, 11.13], [7.473, 6.628, 11.801], [6.718, 4.893, 7.35], [4.509, 2.993, 8.063], [5.906, 2.891, 8.858], [7.6, 8.615, 7.448], [1.803, 0.98, 10.435], [5.076, 5.647, 11.143], [6.904, 9.371, 9.94], [5.556, 5.339, 5.013], [1.045, 4.351, 5.674], [4.319, 9.975, 9.668], [8.348, 3.036, 8.013], [1.243, 9.675, 5.287], [7.336, 4.644, 10.036], [1.474, 7.906, 11.805], [0.204, 8.68, 6.064], [4.824, 8.181, 11.33], [0.624, 1.744, 13.413], [10.072, 2.325, 10.12], [0.969, 7.949, 10.234], [4.457, 6.346, 7.132], [2.085, 2.107, 12.748], [3.986, 6.866, 10.941], [7.862, 9.688, 6.233], [9.864, 2.401, 5.976], [10.245, 4.945, 9.652], [4.021, 10.445, 8.173], [7.293, 3.114, 5.565], [2.915, 6.08, 5.04], [0.486, 3.583, 9.499], [3.371, 5.82, 8.195], [4.822, 3.277, 6.484], [7.117, 3.914, 8.594], [1.97, 9.285, 12.324], [1.555, 5.878, 5.929], [6.632, 6.016, 10.623], [3.652, 4.265, 8.613], [3.831, 10.454, 5.052], [1.917, 5.953, 7.51], [3.85, 1.557, 8.262], [6.113, 4.17, 6.011], [0.19, 0.931, 10.653], [6.526, 6.944, 9.28], [8.719, 7.224, 14.402], [5.862, 10.396, 12.024], [1.891, 1.73, 5.905], [5.171, 9.845, 7.191], [4.112, 2.37, 11.324], [8.015, 0.734, 6.722], [0.844, 2.901, 6.41], [10.31, 7.357, 14.386], [9.223, 9.119, 5.555], [2.683, 10.059, 7.337], [0.941, 3.118, 8.023], [10.416, 8.687, 9.249], [7.5, 8.201, 8.982], [2.395, 0.167, 5.85], [2.677, 6.722, 11.898], [0.519, 5.994, 15.032], [8.362, 2.306, 6.542], [10.065, 10.142, 9.931], [4.749, 7.971, 5.134], [0.517, 7.113, 5.672], [4.431, 6.442, 5.518], [9.022, 7.874, 9.434], [0.293, 8.938, 7.671], [1.791, 3.568, 10.543], [5.069, 9.499, 5.592], [2.285, 3.256, 15.65], [9.051, 2.813, 18.038], [10.198, 0.115, 16.166], [3.888, 8.363, 21.981], [5.005, 6.615, 22.27], [6.37, -0.388, 23.742], [10.39, 6.729, 20.044], [3.886, 4.869, 21.982], [5.003, -0.386, 22.267], [0.325, 8.714, 15.092], [9.879, 2.447, 16.201], [7.669, 8.358, 23.371], [3.888, 1.366, 21.98], [2.245, 3.47, 19.586], [9.138, 4.861, 21.982], [6.414, 1.358, 21.784], [8.813, -0.392, 23.793], [0.232, 7.326, 12.745], [0.634, 4.883, 19.421], [2.42, 8.362, 23.375], [3.871, 4.68, 19.092], [3.564, 3.116, 23.794], [5.303, -0.453, 20.176], [5.016, 3.312, 20.186], [8.813, 3.106, 23.792], [5.003, 3.117, 22.268], [8.818, 6.61, 23.799], [7.665, 1.357, 23.368], [5.438, 1.382, 19.41], [2.336, 5.878, 18.743], [5.074, 8.307, 17.9], [2.418, 1.364, 23.37], [5.976, 8.227, 19.626], [1.122, 3.114, 23.744], [9.14, 8.358, 21.981], [9.782, 8.558, 19.379], [4.19, 8.207, 15.404], [10.257, 6.61, 22.273], [10.253, 3.109, 22.268], [1.169, 8.353, 21.791], [7.668, 4.859, 23.371], [5.848, 4.991, 18.107], [7.158, 1.053, 16.097], [3.569, 6.616, 23.801], [1.416, 1.491, 19.713], [10.34, 2.876, 19.927], [7.469, 3.159, 16.719], [10.527, -0.235, 20.141], [6.416, 8.356, 21.787], [6.376, 6.61, 23.744], [2.863, 1.81, 16.987], [1.054, 1.231, 17.736], [6.372, 3.113, 23.742], [2.417, 4.865, 23.374], [8.641, 0.788, 17.549], [1.164, 1.358, 21.786], [7.248, 2.548, 19.285], [0.489, 3.959, 15.567], [6.416, 4.86, 21.786], [5.194, 6.402, 20.132], [1.166, 4.858, 21.788], [5.503, 2.216, 15.321], [10.46, 8.968, 17.643], [3.564, -0.384, 23.792], [9.137, 1.357, 21.978], [8.644, 0.26, 14.961], [1.126, 6.609, 23.749], [1.122, -0.386, 23.743], [3.354, 0.118, 16.198], [6.916, 4.482, 19.713], [8.701, 4.727, 19.043], [10.254, -0.392, 22.269], [0.194, 4.403, 17.554], [9.476, 5.039, 11.922], [3.345, 1.199, 19.009], [7.835, 8.204, 19.057], [0.945, 0.873, 14.726], [6.886, 7.001, 16.078], [5.543, 5.004, 15.255], [2.076, 7.558, 16.731], [3.747, -0.087, 13.47], [4.813, 9.467, 16.453], [5.784, 0.688, 17.631], [5.704, 3.709, 16.412], [4.138, 3.333, 17.556], [6.302, 9.785, 15.467], [10.462, 3.208, 13.703], [4.189, 4.015, 13.246], [10.286, 0.895, 12.262], [8.182, 9.298, 12.676]]}, "run_times": ["melt and quench of 2 cells with the learned potential PET-MAD, 64 runs (162 atoms): 2,388 to 5,431 s each on 4 vCPUs (AMD EPYC, Intel Xeon).", "r²SCAN relaxation, 127 runs (162 atoms): 102 to 823 s each on 16 vCPUs (AMD EPYC, Intel Xeon).", "HSE06 single point, 4 runs (162 atoms): 502 to 1,070 s each on 16 vCPUs (AMD EPYC, Intel Xeon)."]}